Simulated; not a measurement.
{"formula": "KFeCr2O8", "space_group": "C2/m", "property": "refractive index and optical absorption", "method": {"name": "r²SCAN+U by independent particles, moved to HSE06's gap, without excitons, local fields, phonons or spin–orbit coupling", "program": "dft", "known_error": "We have no test on magnets, and in our tests on 54 other crystals with direct gaps over 1.2 eV, it missed the refractive index measured below the gap by 3% on average."}, "notes": ["In a magnet one shift for all transitions is crude, and those within an ion's own shell, which colour many such crystals, are missing.", "The onsets share the error of HSE06's gap. In our tests on 44 magnetic insulators of 3d metals, HSE06 missed the measured gap, mostly an edge of absorption, by 0.7 eV on average, and was usually too wide.", "The remaining notes are on the crystal's structure and ground state.", "In our tests on oxides, the gap in r²SCAN with a U missed measured ones by 0.5 eV on average, and was about as often too wide as too narrow.", "r²SCAN+U can choose the wrong magnetic order, or give one to a crystal that really has none."], "structure": {"cell": {"a": 8.64, "b": 5.496, "c": 7.682, "beta": 94.9}, "sites": [["K", "2a", 0, 0, 0], ["Fe", "2c", 0, 0, 0.5], ["Cr", "4i", 0.3743, 0, 0.7074], ["O", "4i", 0.2284, 0, 0.5568], ["O", "4i", 0.3152, 0, 0.8986], ["O", "8j", 0.0191, 0.2513, 0.3156]], "relaxed_in": "r²SCAN+U (U = 2.5 eV on Fe and 1 eV on Cr)", "starting_structure": "a calculated one from the Materials Project"}, "values": {"refractive_index_at_long_wavelengths": 2.09, "electronic_permittivity": 4.35, "refractive_index_at_589_nm": 2.21, "refractive_index_at_589_nm_by_polarisation": {"at 41° from c": 2.18, "at 36° from a": 2.2, "along b": 2.26}, "birefringence_at_long_wavelengths": 0.054, "birefringence_at_589_nm": 0.081, "abbe_number": 10, "onset_of_direct_absorption_at_1_per_μm_eV": 3.33, "onset_above_band_gap_eV": 0.18, "onset_of_direct_absorption_at_10_per_μm_eV": 3.43, "direct_absorption_at_589_nm_per_μm": 0, "efficiency_of_an_ideal_solar_cell_0.5_μm_thick_by_direct_absorption_percent": 2.3}, "ground_state": {"method": "r²SCAN+U", "program": "dft", "energy_above_hull_meV_per_atom": 0, "magnetic_order": "antiferromagnetic"}, "notes_on_the_results": {"notes": ["Every transition is moved up by 0.91 eV, which makes the least direct gap 3.14 eV, as in HSE06. That is also its band gap.", "The transition across r²SCAN+U's least direct gap is forbidden or nearly so: its Kane energy 2|p|²/m is under 0.01 eV. No transition at that point up to 3.0 eV higher has a mean Kane energy of 1 eV.", "Some polarisation reaches 1 per μm at 3.23 eV, and at 3.44 eV all of them do, a spread of 0.21 eV. The first polarisation lies along b and the last perpendicular to the ab plane, 90° apart.", "Up to 10 eV, the mean ε₂, smoothed, has peaks of 5.2 at 4.3 eV, 5.3 at 6.7 eV and 4.0 at 7.5 eV.", "Sunlight (AM1.5G) offers 1.2 mA/cm² above the band gap of 3.14 eV, of which a film 500 nm thick on a mirror, with no reflection at its front, absorbs 0.9. With only the radiative loss of a perfect absorber with that gap, a film's efficiency would be 2.3%."]}, "run_times": {"this_property": ["HSE06 single point with band energies (24 atoms, 24 k-points, bands at 6 k-points, spin-polarised): 44 s on 16 vCPUs (AMD EPYC).", "r²SCAN+U single point with independent-particle optics, 2 runs (24 atoms, 120 k-points, spin-polarised): 65 s (1 k-point for the optics, 66 empty bands) and 18 min (106 empty bands) on 16 vCPUs (AMD EPYC).", "Together these used 5.3 vCPU-hours."]}}